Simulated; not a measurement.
{"fragment": "F", "formula": "F", "covered_by": "I*, 7 in the cell, or 6.2 a nm²", "face": "Mo(110)", "about": "Part of a network of reactions for the thermal atomic layer deposition of Mo on itself. The slab was cut from the crystal at rev-vdW-DF2's lattice (a = 3.149 Å), and is 6.7 Å thick, with its lowest 50% of atoms held. In rev-vdW-DF2's tests of this slab with Cl, CO and an adatom, a finer k-mesh than the energies' moved an energy of adsorption by up to 0.03 eV (1.5%), a wider cell (where the site was the same) by 0.02 eV (0.8%), and more held layers by 0.02 eV (0.9%), where the percentages are of those energies' mean size. ", "method": "Plane-wave PAW DFT in our DFT code. rev-vdW-DF2 made the structures and vibrations, from starts that learned potentials proposed, and r²SCAN+rVV10, optB88-vdW and RPBE are single points on those structures. optB88-vdW is close kin to rev-vdW-DF2, so their agreement shows little. RPBE has no dispersion, so it binds large fragments too weakly, to the slab and to each other. A star marks what is adsorbed. Energies are electronic, with no zero-point energy unless they say so. PET-MAD ran with D3 dispersion. The slab is Mo64, with its lowest 32 atoms held, in a cell of 1.12 nm² by 22.5 Å, with a dipole correction. Its k-mesh is 2×2 shifted for structures and 3×3 for energies, which are extrapolated from a Gaussian smearing of 0.2 eV. Each energy had a search for lower electronic states. rev-vdW-DF2's also tested for a magnet, and the other methods have spin only where it found one. In a bond or a structure the slab's atoms are marked (s) and the layer's (l), and z is from the slab's highest atom under the layer alone. Atoms count as bonded within 1.22 times the sum of their covalent radii plus 0.1 Å, and hollows of different stacking aren't told apart. Wavenumbers are with the slab held still, so by the reduced mass the stretch of a bond to one of its atoms is too low, by up to about half where that atom is much the lighter. The layer is held still too, so the stretch of a heavy atom's bond to one of its light atoms can be several times too low. The layer's copies are spectators, and whatever the equation names is added to them. Every structure has that same count, which stay whole on the slab but are arranged anew, and its energy is taken against the layer alone, as its own search arranged it, which needn't be the lowest way. What is added can squeeze the spectators into the rest of a small cell, which can cost more than on a wide face at this coverage. Only a metal atom that is added, bare or in a complex, may bond to spectators, and not if one of its ligands is their like. Any other bond to one counts as another species, and so as another step. Whether such a layer would form, or last at a process's temperature, isn't tested here.", "the_layer_alone_in_rev-vdW-DF2": {"copies_by_their_bonds": {"I to 3 Mo": 6, "I to 4 Mo": 1}}, "known_errors": ["Against 9 binding energies of H, O and small molecules on Ru, Rh and Ir, derived from measurements, the mean absolute error was 0.33 eV (29% of the mean size) in rev-vdW-DF2, 0.49 (43%) in r²SCAN+rVV10, 0.33 (29%) in optB88-vdW and 0.29 (25%) in RPBE. In rev-vdW-DF2, all of them were too strong. RPBE's error is mostly that of NH₃ and two alkanes, which it binds too weakly or not at all. In rev-vdW-DF2, 7 differences between them of over 0.2 eV (0.61 on average) were 25% off, and 100% had the right sign. So rev-vdW-DF2 missed our pass mark (0.2 eV and 25%, with differences under 50% off and 85% right in sign). Trends between faces are barely tested. No measured case had a halogen, a precursor or a large ligand, or was on Mo or a compound.", "That check is of clean faces. Among spectators only two values were checked, water's binding among O on Ru and CO's barrier to burning among O on Rh (with 0.44 of a layer, against the measured 0.5), and the mean absolute error was 0.18 eV (20% of the mean size) in rev-vdW-DF2, 0.33 (37%) in r²SCAN+rVV10, 0.18 (21%) in optB88-vdW and 0.27 (30%) in RPBE. These are too few for a pass.", "A lower arrangement may exist. A fragment that is no step's reactant has seldom had such a start.", "Of 161 random states and tops on covered faces, a search twice as long from another seed found one lower by over 0.1 eV for 29 (18%), by 1.12 eV at most, and only a higher one for 25. It found one for 1 of the 2 that had none.", "In 14 random cases with no spin in the narrower cells, VASP's r²SCAN+rVV10 gave the saddles' heights over their two ends within 0.008 eV of this program's on average (1.0% of their mean size), and 0.04 eV at worst."], "search": "The learned potential PET-MAD relaxed 56 starts, and then 32 changes to the lowest. Another learned potential relaxed the lowest again. DFT relaxed 5 of the proposed structures.", "reaction": "F(g) → F*", "its_energy_eV": {"covered": {"rev-vdW-DF2": -4.89, "r²SCAN+rVV10": -4.77, "optB88-vdW": -4.89, "RPBE": -4.25, "range": "0.64 eV, 14% of their mean size (0.12 eV without RPBE)", "signs": "agree"}, "clean": {"rev-vdW-DF2": -5.18, "r²SCAN+rVV10": -5.14, "optB88-vdW": -5.18, "RPBE": -4.61}}, "rise_from_the_clean_face_eV": {"rev-vdW-DF2": 0.29, "r²SCAN+rVV10": 0.37, "optB88-vdW": 0.29, "RPBE": 0.37, "range": "0.08 eV, 24% of their mean size (0.08 eV without RPBE)", "signs": "agree"}, "in_rev-vdW-DF2": {"bonded": "F to 2 Mo", "bonded_on_the_clean_face": "F to 3 Mo", "bonds_to_the_slab_Å": {"F1–Mo(s)": [2.1, 2.19]}, "bader_charge_e": -0.72, "work_function_eV": {"the_layer_alone": 4.12, "with_it": 4.16}, "wavenumbers_cm-1": "128 229 391", "to_the_nearest_spectators_Å": ["F1–I(l) 3.34", "F1–I(l) 3.42", "F1–I(l) 4.09"], "structure_Å": "F1 0.00 0.00 1.57; Mo(s) -0.54 1.08 -0.15; Mo(s) 0.41 -1.47 0.01; I(l) 0.35 -3.25 2.25; I(l) -3.26 -0.83 2.22; I(l) 3.67 1.68 2.20"}, "run_times": ["a search for a fragment's layers with the learned potential PET-MAD (74 atoms): 528 s on 16 vCPUs (AMD EPYC).", "anneals by molecular dynamics, and relaxations with a learned potential, and not DFT (71 atoms): 73 s on one shared H100.", "relaxations with a learned potential, and not DFT, 2 runs (71 to 72 atoms): 1 to 2 s each on one shared H100.", "rev-vdW-DF2 relaxation of a slab in our DFT code, 10 runs (71 to 72 atoms): 49 to 254 s each on 16 vCPUs (AMD EPYC, Intel Xeon).", "rev-vdW-DF2 single point on a slab in our DFT code, with a search for lower electronic states, 4 runs (71 to 72 atoms): 50 to 585 s each on 16 vCPUs (AMD EPYC, Intel Xeon).", "a search for a fragment's poses with the learned potential PET-MAD (65 atoms): 41 s on 16 vCPUs (AMD EPYC).", "a search for a fragment's poses among spectators with the learned potential PET-MAD (72 atoms): 158 s on 16 vCPUs (AMD EPYC).", "r²SCAN+rVV10 single point on a slab in our DFT code, with a search for lower electronic states, 2 runs (71 to 72 atoms): 153 to 164 s each on 16 vCPUs (AMD EPYC).", "optB88-vdW single point on a slab in our DFT code, with a search for lower electronic states, 2 runs (71 to 72 atoms): 46 to 172 s each on 16 vCPUs (AMD EPYC, Intel Xeon).", "RPBE single point on a slab in our DFT code, with a search for lower electronic states, 2 runs (71 to 72 atoms): 39 to 42 s each on 16 vCPUs (AMD EPYC).", "rev-vdW-DF2 force constants of an adsorbate by finite differences in our DFT code (72 atoms): 102 s on 16 vCPUs (AMD EPYC)."]}